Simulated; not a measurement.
{"material": "amorphous Ta₅₇Si₃₀Al₁₃ oxide", "family": "optical oxide films and glasses", "design": {"base": "Ta", "second": "Si", "second_percent": 30, "third": "Al", "third_percent": 13, "fourth": null, "fourth_percent": 0}, "nominal_atomic_percent": {"Al": 4.04, "O": 68.94, "Si": 9.32, "Ta": 17.7}, "method": "One cell of this glass, which learned potentials quenched from the melt and DFT then relaxed. One cell's values scatter about the glass's. Springs kept the hot anions from pairing. So fast a quench leaves more disorder than a real glass has, and the composition may really crystallise or unmix. VASP then calculated the cells in r²SCAN+rVV10 at one k-point, without spin. A cell counts as relaxed if no force is over 0.15 eV/Å. A learned potential proposes how the ions follow a strain or a field, and directions in which it slides are pinned. That can leave one cell's modulus a fifth too high. The moduli are Voigt's averages, an upper bound. Neighbours are counted within 1.32 times the cation's usual distance to its three nearest anions, and their means are over the cations. The mean bond length averages each kind of bond's median. The formation energy is from the elements' crystals and molecules, whose runs had their own cutoff and k-meshes, with no correction. The electrons' responses are plain r²SCAN's. The spectrum is of independent electrons on a finer mesh, with the empty bands raised by HSE06's shift. Tauc's line is fitted where α is 30,000 to 200,000 per cm, and no gap is given where it ends well below the cells' lowest transitions. The index is at 633 nm, from ε∞ in a finite field, with that spectrum's dispersion.", "check_against_measurements": {"summary": "Against measurements on dense films and bulk glasses of oxides and oxynitrides, this method's mean error, and its root-mean-square error in a change, were: density 1% low and 5% (45 cases); Young's modulus 18% low and 21% (29 cases); index 1% high and 3% (34 cases); dielectric constant κ 3% low and 37% (76 cases); Tauc gap 13% low and 23% (31 cases, and 1 with no value). Over amorphous materials of all sorts, they were 1% high and 2% for 50 bond lengths, and 1% high and 13% for 53 coordination numbers. No formation energy or thermal conductivity was compared.", "properties": {"density": {"bar": "met", "least_change_taken_as_resolved": "12%"}, "Young's modulus": {"bar": "missed, with an error in a change of 21% (23% among films), against a bar of 11% and 64% for predicting no change", "least_change_taken_as_resolved": "26%"}, "refractive index": {"bar": "missed, with an error in a change of 4.1% among films, against a bar of 3.5% and 19% for predicting no change", "least_change_taken_as_resolved": "7%"}, "dielectric constant κ": {"bar": "missed, with an error in a change of 37% (45% among films), against a bar of 15% and 90% for predicting no change", "least_change_taken_as_resolved": "57%"}, "Tauc gap": {"bar": "missed, with an error in a change of 23%, against a bar of 9% and 39% for predicting no change", "least_change_taken_as_resolved": "26%"}, "mean bond length": {"bar": "missed, with an error in a change of 2.7% among films, against a bar of 2% and 22% for predicting no change", "least_change_taken_as_resolved": "4%"}, "mean coordination number": {"bar": "missed, with an error in a change of 13% (15% among films), against a bar of 10% and 69% for predicting no change", "least_change_taken_as_resolved": "17%"}}}, "atoms_in_the_cell": {"Al": 4, "O": 69, "Si": 9, "Ta": 18}, "density_g_per_cm3": 5.146, "youngs_modulus_gpa": 61.273, "mean_coordination": 4.742, "mean_bond_length_angstrom": 1.829, "formation_energy_ev_per_atom": -3.0, "static_dielectric_constant": 9.89, "refractive_index": 1.813, "tauc_gap_ev": 4.891, "bulk_modulus_gpa": 41.503, "shear_modulus_gpa": 24.432, "electronic_dielectric_constant": 3.181, "hse06_gap_between_levels_at_gamma_ev": 4.809, "failures": [], "structure_from_the_learned_potential": {"cubic_cell_side_angstrom": 11.573, "positions_angstrom": {"Al": [[0.122, 3.17, 6.224], [9.487, 3.283, 2.272], [11.015, 7.549, 7.949], [7.009, 5.791, 5.389]], "O": [[10.953, 3.472, 1.359], [8.805, 6.066, 5.498], [2.743, 11.548, 4.431], [6.268, 9.881, 4.294], [6.071, 6.593, 6.602], [5.035, 11.055, 2.369], [1.437, 2.212, 5.602], [2.794, 9.619, 2.492], [5.016, 8.373, 2.435], [5.386, 3.269, 1.341], [4.211, 9.8, 0.213], [10.185, 2.128, 6.077], [11.219, 4.447, 5.184], [4.089, 3.316, 5.635], [4.918, 4.974, 10.216], [2.409, 7.499, 0.289], [11.465, 8.613, 0.381], [0.929, 11.526, 2.297], [6.448, 6.663, 3.871], [9.413, 3.457, 8.416], [11.045, 4.711, 10.198], [8.105, 0.149, 4.351], [5.444, 3.587, 7.985], [7.647, 8.737, 1.708], [10.628, 6.781, 4.179], [6.555, 1.779, 11.261], [9.5, 10.481, 1.989], [4.351, 5.852, 1.296], [5.112, 0.667, 9.397], [10.269, 8.238, 6.501], [9.391, 11.458, 6.836], [6.872, 1.426, 2.35], [9.215, 4.516, 3.429], [3.119, 2.599, 8.87], [7.426, 1.844, 6.947], [0.368, 3.653, 7.854], [9.137, 9.397, 11.145], [0.469, 8.778, 3.021], [2.347, 6.882, 2.874], [4.055, 1.129, 6.845], [2.46, 5.273, 10.072], [0.256, 5.958, 1.163], [4.225, 4.845, 3.581], [10.505, 8.077, 9.48], [10.59, 5.877, 7.868], [8.146, 3.296, 1.192], [7.387, 11.049, 0.45], [11.383, 10.499, 10.223], [4.028, 8.295, 7.217], [8.566, 8.466, 4.433], [8.178, 0.612, 9.272], [1.125, 8.207, 7.929], [3.59, 10.038, 9.115], [6.091, 9.915, 9.992], [2.048, 0.471, 9.983], [0.806, 2.524, 10.889], [10.64, 0.851, 0.302], [5.457, 1.296, 4.811], [2.321, 4.081, 1.006], [11.162, 11.085, 4.399], [6.749, 4.083, 5.422], [3.98, 6.998, 5.078], [9.972, 1.7, 3.128], [3.702, 5.673, 7.465], [3.271, 2.363, 3.217], [4.53, 7.736, 10.217], [1.876, 9.308, 5.466], [10.836, 1.213, 8.735], [2.119, 11.167, 7.489]], "Si": [[4.49, 6.854, 6.635], [10.765, 4.474, 8.6], [8.427, 9.916, 0.882], [4.581, 9.37, 10.234], [6.797, 2.482, 1.109], [4.245, 9.759, 1.823], [9.654, 7.567, 5.231], [10.66, 9.114, 10.635], [10.069, 5.273, 4.513]], "Ta": [[9.074, 1.656, 7.885], [6.977, 8.427, 3.425], [3.383, 0.643, 8.618], [0.973, 7.596, 1.534], [10.737, 0.327, 2.04], [5.788, 2.805, 6.339], [2.416, 9.312, 7.299], [6.719, 0.151, 10.313], [3.123, 1.703, 5.126], [3.839, 4.338, 8.831], [1.459, 10.205, 3.798], [0.51, 4.19, 0.129], [9.759, 0.479, 5.159], [4.097, 6.701, 3.235], [3.785, 3.761, 2.123], [0.225, 0.793, 10.234], [6.308, 0.206, 3.633], [3.705, 6.291, 11.122]]}}, "structure_relaxed_by_dft": {"cubic_cell_side_angstrom": 11.507, "positions_angstrom": {"Al": [[0.109, 3.159, 6.18], [9.471, 3.272, 2.242], [10.965, 7.49, 7.901], [6.979, 5.74, 5.372]], "O": [[10.988, 3.423, 1.405], [8.773, 6.038, 5.465], [2.774, 11.486, 4.382], [6.204, 9.839, 4.262], [6.063, 6.549, 6.592], [4.951, 11.011, 2.341], [1.396, 2.174, 5.552], [2.727, 9.509, 2.445], [4.983, 8.33, 2.427], [5.428, 3.276, 1.356], [4.171, 9.714, 0.191], [10.086, 2.164, 6.039], [11.182, 4.427, 5.114], [4.026, 3.34, 5.633], [4.771, 4.815, 10.246], [2.368, 7.428, 0.348], [11.426, 8.626, 0.414], [0.966, 11.476, 2.24], [6.405, 6.612, 3.87], [9.346, 3.415, 8.396], [10.938, 4.711, 10.15], [8.033, 0.153, 4.347], [5.384, 3.576, 7.982], [7.64, 8.649, 1.705], [10.581, 6.763, 4.131], [6.504, 1.738, 11.167], [9.472, 10.44, 1.978], [4.363, 5.844, 1.336], [5.098, 0.617, 9.308], [10.242, 8.215, 6.465], [9.372, 11.394, 6.782], [6.89, 1.4, 2.304], [9.149, 4.517, 3.374], [3.02, 2.552, 8.774], [7.355, 1.793, 6.944], [0.372, 3.661, 7.806], [9.102, 9.363, 11.066], [0.399, 8.754, 3.063], [2.293, 6.793, 2.91], [4.053, 1.123, 6.788], [2.342, 5.275, 9.956], [0.17, 5.952, 1.187], [4.248, 4.809, 3.589], [10.496, 7.982, 9.457], [10.482, 5.838, 7.795], [8.178, 3.243, 1.104], [7.302, 10.942, 0.475], [11.338, 10.435, 10.104], [4.068, 8.293, 7.187], [8.518, 8.444, 4.419], [8.188, 0.551, 9.248], [1.15, 8.089, 7.874], [3.533, 9.941, 9.064], [6.058, 9.781, 9.909], [2.09, 0.459, 10.006], [0.811, 2.548, 10.81], [10.567, 0.86, 0.26], [5.396, 1.356, 4.739], [2.378, 4.211, 0.904], [11.136, 11.066, 4.348], [6.721, 4.035, 5.413], [3.953, 6.965, 5.082], [9.908, 1.712, 3.132], [3.672, 5.676, 7.453], [3.214, 2.404, 3.168], [4.45, 7.621, 10.144], [1.898, 9.257, 5.434], [10.833, 1.221, 8.643], [2.068, 11.109, 7.453]], "Si": [[4.486, 6.829, 6.628], [10.67, 4.449, 8.551], [8.395, 9.848, 0.89], [4.543, 9.258, 10.16], [6.806, 2.453, 1.063], [4.192, 9.694, 1.8], [9.615, 7.549, 5.197], [10.626, 9.064, 10.575], [10.017, 5.254, 4.466]], "Ta": [[9.03, 1.608, 7.849], [6.924, 8.377, 3.409], [3.354, 0.62, 8.564], [0.93, 7.565, 1.604], [10.706, 0.361, 2.016], [5.735, 2.775, 6.35], [2.416, 9.246, 7.282], [6.693, 0.09, 10.244], [3.107, 1.731, 5.066], [3.725, 4.294, 8.779], [1.452, 10.172, 3.792], [0.52, 4.214, 0.115], [9.706, 0.517, 5.094], [4.068, 6.668, 3.242], [3.81, 3.791, 2.083], [0.254, 0.796, 10.167], [6.247, 0.222, 3.594], [3.616, 6.206, 11.089]]}}, "run_times": ["melt and quench on the learned potential PET-MAD-S 1.6 (with VASP's single points, to correct its pressure), 6 runs (100 to 103 atoms): 5,727 to 9,201 s each on 4 vCPUs (AMD EPYC).", "r²SCAN+rVV10 relaxation in VASP, 6 runs (100 to 103 atoms): 589 to 1,818 s each on 16 vCPUs (AMD EPYC, Intel Xeon).", "r²SCAN response to a field in VASP, 4 runs (100 to 103 atoms): 1,366 to 3,532 s each on 16 vCPUs (AMD EPYC, Intel Xeon).", "r²SCAN response to a field in VASP (again, by damped steps, as the Born charges had missed their sum rule), 3 runs (100 to 103 atoms): 2,712 to 4,162 s each on 16 vCPUs (AMD EPYC, Intel Xeon).", "r²SCAN+rVV10 force constants in VASP, 4 runs (100 to 103 atoms): 509 to 880 s each on 16 vCPUs (AMD EPYC, Intel Xeon).", "r²SCAN+rVV10 elastic constants in VASP, 6 runs (100 to 103 atoms): 1,128 to 1,277 s each on 16 vCPUs (AMD EPYC, Intel Xeon).", "HSE06 levels in VASP, 4 runs (100 to 103 atoms): 220 to 244 s each on 16 vCPUs (AMD EPYC, Intel Xeon).", "r²SCAN optical spectrum in VASP, 4 runs (100 to 103 atoms): 525 to 806 s each on 16 vCPUs (AMD EPYC)."]}